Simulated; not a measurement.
{"formula": "CsRb2Na3I6", "space_group": "C2/m", "property": "orbital make-up of the electronic states", "method": {"name": "r²SCAN+rVV10, with Löwdin's projections of the states", "program": "our DFT code", "known_error": "In our tests on 61 crystals, our DFT code and VASP agreed within 0.05 eV on a centre and 1 point on a share nine times in ten, but another choice of orbitals often changes a share by 10 to 60% of itself, and typically moves a centre by 0.1 eV, or by 0.3 for an early metal's d and 0.7 for a metal's p."}, "notes": ["Our DFT code projects the states on free atoms' orbitals, made orthogonal by Löwdin's method, and our own script averages over energy, so counts and shares are approximate.", "A shell's centre is the mean energy of the middle 80% of its filled states, over all its element's atoms, and its marks are the means around their 10% and 90% points. Its count includes its share of the bonds, so a formally empty shell has one too.", "Energies are from the valence-band top, and states are counted down to −17 eV. A shell may have gaps between its marks, so its centre is a mean and needn't be a level. Weight in a distant band can pull a mark far out, and the centre too.", "The shares of the highest filled and the lowest empty state are means over any states that are degenerate with them. Those within 0.3 eV can differ, since a flatter band nearby can outweigh that state.", "The empty d shell of Cs isn't projected on, so the other atoms' shares take in part of that weight.", "These states are calculated without spin–orbit coupling, which would split Cs 5p, I 5p and Rb 4p.", "The remaining notes are on the crystal's structure and ground state.", "The gap of a halide in r²SCAN+rVV10 is typically 25 to 35% too narrow, by our tests.", "With spin–orbit coupling a gap in r²SCAN+rVV10 is usually too narrow, so it needn't be nearer the real one than the gap without."], "caution": "Some of these results are doubtful; see the notes after them.", "values": {"filled_shells": {"Cs 5p": {"electrons_per_atom": 6.0, "centre_eV": -7.05, "lower_mark_eV": -7.1, "upper_mark_eV": -7.0}, "Rb 4p": {"electrons_per_atom": 6.0, "centre_eV": -9.66, "lower_mark_eV": -9.8, "upper_mark_eV": -9.6}, "I 5p": {"electrons_per_atom": 5.7, "centre_eV": -0.69, "lower_mark_eV": -1.4, "upper_mark_eV": -0.2}}, "shares_within_0.3_eV_of_the_valence_band_top_percent": {"I 5p": 98, "the rest": 2}, "shares_within_0.3_eV_of_the_conduction_band_bottom_percent": {"I 5p": 3, "the rest": 97}, "shares_of_the_highest_filled_state_percent": {"I 5p": 98, "the rest": 2}, "shares_of_the_lowest_empty_state_percent": {"the rest": 100}}, "structure": {"cell": {"a": 21.51, "b": 4.807, "c": 9.931, "beta": 105.66}, "sites": [["Cs", "2a", 0, 0, 0], ["Rb", "4i", 0.3334, 0, 0.6668], ["Na", "2c", 0, 0, 0.5], ["Na", "4i", 0.3334, 0, 0.1696], ["I", "4i", 0.1596, 0, 0.6013], ["I", "4i", 0.1779, 0, 0.0655], ["I", "4i", 0.4916, 0, 0.2799]], "relaxed_in": "r²SCAN+rVV10", "starting_structure": "a calculated one from the Alexandria database"}, "ground_state": {"method": "r²SCAN+rVV10", "program": "our DFT code", "energy_above_hull_meV_per_atom": 32, "magnetic_order": "none"}, "notes_on_the_results": {"notes": ["The highest energy at which Cs 5p holds most of the states is −6.91 eV, and the next band begins 5.15 eV above that. The highest energy at which Rb 4p holds most of the states is −9.46 eV, and the next band begins 2.25 eV above that.", "The rest of the states lies in shells that aren't named, such as most elements' outer s, or in no orbital, as between the atoms. At the conduction-band bottom it is so large that the named shells are a poor description. Most metals' empty p shells aren't projected on, so their neighbours' counts and shares take in part of that weight."]}, "run_times": {"this_property": ["Our DFT code, r²SCAN+rVV10 single point with density of states (12 atoms, 108 k-points, 864-point k-mesh for the density of states): 90 s on 16 vCPUs (Intel Xeon)."]}}